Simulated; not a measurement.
{"material": "amorphous SiO₂/largely crystalline HfO₂ with an oxide layer of 50% B and 50% P", "family": "dipole layers between amorphous silica and largely crystalline hafnia", "design": {"dopant": "P", "codopant": "B", "share": 50}, "added_cations_1e14_per_cm2": {"B": 3.63, "P": 3.63}, "method": "Learned potentials made this structure. NEP89 quenched the two films, and PET-MAD relaxed them, and then, with every mass set to 25 u, melted the middle of the stack at 5000 K, held it at 3200 K for 4.5 ps, cooled it to 1400 K in 9 ps and then to 100 K, and relaxed it. r²SCAN at 500 eV (PAW, Γ point, dipole correction) then relaxed it for up to 12 steps, towards 0.12 eV/Å. Atoms tagged 0 stayed where the potentials put them, and those tagged 2 moved as one body. The undoped stacks' and crystalline oxides' values were calculated beforehand in the DFT code, with the same PAW files. A threshold shift is the vacuum step of a blank, which is the same stack with a layer of HfO₂, less this stack's. In trials with P alone, no chain of bonds joined the silica to the hafnia in 3 of 16 cells. The shift of such a cell is that of two separate faces with the oxide between them, and not of a bonded gate stack.", "check_against_measurements": "This method missed its check: for six elements, differences between mean shifts were 0.32 V off, where 0.25 was allowed and predicting no change gives 0.44. That supports a large change's direction, and not its size. The other quantities are unchecked. No measured shift was compared for B. No measured shift was compared for P.", "limits": "There is no silicon channel, gate metal or fixed charge, and the layer was put at the interface by hand. The potentials have no explicit long-range electrostatics. PET-MAD's energies favour large dipoles more than r²SCAN's do, so it probably exaggerates differences between layers. The slab's free faces can set its gap. The melt's height is fixed by an assumed volume for each oxide, which the added thickness mostly repeats.", "note": "This is one small glass. Its step scatters from glass to glass by 0.6 to 1.2 V, depending on the layer, so only the mean of many is a prediction. A state's shares are as the DFT code divides it among the atoms, and another division would give other shares.", "zero_of_the_shifts": "The blank only adds HfO₂ to HfO₂, which should shift nothing, yet its vacuum step lies 0.26 ± 0.05 V from that of the stack with no layer, for an unknown cause. So the zero of these shifts is unsure by about that much, and those from the blank were mostly more negative than the measured ones.", "threshold_shift_of_all_cells_V": {"mean": -0.343, "standard_error": 0.113, "cells": 126, "mean_from_the_stack_with_no_layer": -0.078}, "r2SCAN": {"vacuum_step_hafnia_less_silica_eV": -1.684, "slab_gap_eV": 4.021, "highest_filled_state_shares": {"O": 0.95, "Si": 0.01, "Hf": 0.02, "B": 0.02, "P": 0.0}, "lowest_empty_state_shares": {"O": 0.4, "Si": 0.0, "Hf": 0.6, "B": 0.0, "P": 0.0}, "threshold_shift_V": 0.539, "largest_force_left_eV_per_angstrom": 0.112, "dopants": {"B": {"effective_coordination_number": 2.98, "oxygen_bond_angstrom": 1.371, "share_of_its_oxygens_on_Si": 0.45, "share_of_its_oxygens_on_Hf": 0.18}, "P": {"effective_coordination_number": 3.94, "oxygen_bond_angstrom": 1.539, "share_of_its_oxygens_on_Si": 0.12, "share_of_its_oxygens_on_Hf": 0.62}}, "Si_O_Si_bridges": 43, "oxygens_on_one_Si": 10, "O_O_bonds": 0}, "structure_from_the_learned_potentials": {"cell_angstrom": [10.5, 10.5, 29.0], "elements": "O O O O O O O O O Si O O Si Si O Si Si Si O O O O O O O Si O O O O O Si O O O O O O O O O O Si Si Si O Si O O O Si O O O Si Si O O Si Si Si O Si O Si Si O O Si O Si Si O Hf O O Hf Hf Hf O O Hf Hf O O O O Hf O O O O Hf Hf Hf Hf Hf O O O O Hf Hf O O O Hf O Hf O O O Hf Hf O O Hf O O Hf O Hf O O O Hf Hf O O O O O O Hf O O O O O O O O O O O O O O B O O O O O O P P O O O B B O P O B P O", "tags": "011011101101010001010010001001110010000111001101111111010001000001001111211122121221111211221111112221122222122211212222221212211111221222121111111111111111111111111111", "positions_angstrom": [[2.528, 2.356, 7.594], [4.855, 6.672, 9.088], [0.896, 9.349, 9.721], [9.384, 2.866, 5.321], [5.59, 2.314, 12.501], [0.173, 4.687, 11.839], [6.179, 0.472, 14.242], [5.701, 1.542, 7.979], [3.319, 2.916, 11.805], [1.568, 7.87, 9.748], [9.777, 0.232, 5.59], [0.529, 6.727, 10.178], [1.121, 2.605, 8.368], [6.089, 0.768, 12.696], [4.651, 5.591, 5.051], [5.046, 5.304, 8.205], [5.757, 1.38, 6.366], [9.842, 9.834, 9.603], [10.267, 6.33, 7.406], [7.463, 0.628, 11.847], [6.161, 8.542, 7.708], [0.676, 4.146, 8.211], [3.091, 8.668, 13.413], [8.3, 8.687, 6.039], [2.06, 7.514, 8.192], [2.782, 2.344, 5.975], [1.244, 9.661, 14.564], [6.246, 7.569, 5.266], [6.214, 5.723, 7.173], [9.502, 0.825, 10.152], [9.01, 8.842, 10.525], [9.933, 5.788, 10.909], [2.756, 3.814, 5.287], [6.211, 10.37, 5.892], [5.05, 10.219, 12.027], [10.495, 1.789, 7.526], [9.468, 9.701, 8.045], [2.093, 6.323, 5.882], [4.251, 1.66, 5.753], [2.715, 0.424, 11.117], [1.404, 2.32, 9.918], [4.528, 9.358, 9.601], [6.706, 8.83, 6.212], [8.045, 3.649, 5.907], [0.273, 8.674, 15.468], [7.332, 2.367, 9.882], [3.29, 5.213, 5.87], [7.847, 8.48, 12.91], [8.961, 2.738, 11.922], [6.636, 7.974, 10.454], [2.121, 1.932, 11.32], [5.422, 3.986, 9.105], [4.796, 1.516, 10.163], [8.69, 6.518, 11.608], [1.117, 7.121, 6.92], [8.324, 1.635, 10.937], [1.428, 1.684, 5.326], [7.371, 4.934, 5.079], [9.78, 4.975, 8.172], [10.3, 3.308, 12.599], [6.162, 5.963, 5.568], [6.855, 2.518, 5.931], [9.676, 9.382, 6.474], [8.59, 4.231, 7.347], [10.389, 1.69, 5.894], [5.582, 8.143, 9.209], [3.717, 4.89, 7.4], [0.492, 8.458, 6.229], [4.256, 0.068, 10.669], [9.193, 5.072, 9.648], [5.825, 2.417, 9.302], [7.983, 7.96, 11.388], [3.4, 9.176, 23.949], [3.541, 4.151, 18.558], [10.469, 5.586, 20.263], [4.022, 2.098, 15.055], [1.65, 2.775, 23.519], [1.651, 8.024, 23.516], [10.081, 4.43, 18.601], [6.902, 6.735, 23.885], [3.083, 2.584, 19.666], [3.4, 5.36, 22.418], [5.151, 8.023, 23.517], [1.144, 8.258, 19.044], [8.74, 0.462, 18.202], [6.658, 1.774, 16.6], [3.624, 7.766, 18.838], [10.404, 0.11, 22.418], [10.27, 0.216, 20.292], [3.474, 5.517, 20.273], [10.398, 3.926, 23.942], [5.149, 9.49, 22.129], [1.588, 1.298, 19.821], [4.894, 1.143, 19.585], [5.142, 6.724, 19.621], [10.05, 9.43, 18.658], [6.656, 3.644, 17.239], [1.021, 7.265, 12.843], [10.401, 6.736, 23.885], [3.402, 1.486, 23.891], [1.651, 4.239, 22.127], [5.171, 0.394, 15.969], [2.692, 9.13, 17.65], [8.653, 9.494, 22.125], [1.653, 1.513, 21.937], [8.654, 6.765, 21.931], [8.65, 2.773, 23.512], [10.402, 9.178, 23.943], [8.607, 1.644, 19.759], [6.898, 3.924, 23.938], [5.147, 1.511, 21.931], [6.902, 1.484, 23.882], [8.207, 0.27, 16.107], [1.689, 6.556, 19.828], [5.15, 6.762, 21.933], [8.081, 4.076, 15.791], [5.149, 2.774, 23.512], [8.65, 4.243, 22.124], [8.656, 1.514, 21.929], [10.4, 5.359, 22.417], [1.653, 6.761, 21.933], [6.901, 0.108, 22.416], [1.394, 0.107, 18.181], [3.401, 3.927, 23.944], [5.277, 4.157, 15.796], [6.9, 5.36, 22.416], [3.401, 0.109, 22.422], [6.608, 9.68, 16.438], [1.437, 8.022, 16.419], [8.58, 5.908, 18.173], [7.115, 6.046, 20.212], [3.274, 0.139, 20.342], [1.654, 9.488, 22.125], [8.652, 8.026, 23.513], [0.058, 2.684, 19.524], [3.4, 6.734, 23.889], [10.401, 1.485, 23.888], [5.148, 4.241, 22.122], [1.643, 5.081, 18.458], [6.901, 9.176, 23.942], [6.809, 0.699, 20.18], [5.261, 2.806, 18.554], [6.631, 7.629, 18.521], [8.187, 3.324, 18.713], [9.644, 7.946, 14.519], [4.305, 0.092, 17.912], [3.006, 3.646, 16.699], [5.226, 5.268, 18.293], [3.792, 5.122, 13.29], [8.86, 8.004, 19.486], [10.407, 4.061, 16.622], [9.394, 1.938, 15.758], [8.782, 10.111, 14.335], [10.031, 3.734, 14.165], [3.423, 9.632, 15.601], [9.46, 3.439, 15.585], [3.912, 3.548, 15.465], [3.409, 6.34, 12.814], [4.798, 4.482, 12.66], [9.807, 9.38, 16.633], [8.751, 8.834, 13.9], [2.572, 9.332, 14.536], [2.686, 7.872, 11.003], [7.864, 6.9, 19.1], [0.977, 2.192, 12.458], [4.569, 3.164, 12.311], [2.422, 7.528, 12.537], [3.217, 4.528, 14.416]]}, "structure_after_r2SCAN": {"cell_angstrom": [10.5, 10.5, 29.0], "elements": "O O O O O O O O O Si O O Si Si O Si Si Si O O O O O O O Si O O O O O Si O O O O O O O O O O Si Si Si O Si O O O Si O O O Si Si O O Si Si Si O Si O Si Si O O Si O Si Si O Hf O O Hf Hf Hf O O Hf Hf O O O O Hf O O O O Hf Hf Hf Hf Hf O O O O Hf Hf O O O Hf O Hf O O O Hf Hf O O Hf O O Hf O Hf O O O Hf Hf O O O O O O Hf O O O O O O O O O O O O O O B O O O O O O P P O O O B B O P O B P O", "tags": "011011101101010001010010001001110010000111001101111111010001000001001111211122121221111211221111112221122222122211212222221212211111221222121111111111111111111111111111", "positions_angstrom": [[2.528, 2.356, 7.594], [4.794, 6.687, 9.053], [0.87, 9.369, 9.717], [9.384, 2.866, 5.321], [5.567, 2.52, 12.436], [0.211, 4.71, 11.805], [6.185, 0.844, 14.279], [5.701, 1.542, 7.979], [3.282, 2.986, 11.71], [1.545, 7.896, 9.726], [9.777, 0.232, 5.59], [0.519, 6.748, 10.155], [1.121, 2.605, 8.368], [6.066, 0.98, 12.694], [4.651, 5.591, 5.051], [5.046, 5.304, 8.205], [5.757, 1.38, 6.366], [9.815, 9.834, 9.604], [10.267, 6.33, 7.406], [7.411, 0.738, 11.833], [6.161, 8.542, 7.708], [0.676, 4.146, 8.211], [2.84, 8.931, 13.328], [8.3, 8.687, 6.039], [2.06, 7.514, 8.192], [2.782, 2.344, 5.975], [0.874, 9.779, 14.412], [6.246, 7.569, 5.266], [6.214, 5.723, 7.173], [9.478, 0.823, 10.142], [8.971, 8.853, 10.532], [9.944, 5.801, 10.895], [2.756, 3.814, 5.287], [6.211, 10.37, 5.892], [5.011, 10.376, 12.133], [10.495, 1.789, 7.526], [9.468, 9.701, 8.045], [2.093, 6.323, 5.882], [4.251, 1.66, 5.753], [2.709, 0.467, 11.121], [1.354, 2.31, 9.919], [4.562, 9.379, 9.678], [6.706, 8.83, 6.212], [8.045, 3.649, 5.907], [-0.074, 8.816, 15.362], [7.352, 2.396, 9.814], [3.29, 5.213, 5.87], [7.62, 8.423, 12.812], [8.968, 2.792, 11.834], [6.632, 7.892, 10.362], [2.091, 1.967, 11.316], [5.416, 3.999, 9.115], [4.824, 1.534, 10.171], [8.702, 6.523, 11.599], [1.117, 7.121, 6.92], [8.316, 1.674, 10.888], [1.428, 1.684, 5.326], [7.371, 4.934, 5.079], [9.78, 4.975, 8.172], [10.274, 3.355, 12.563], [6.162, 5.963, 5.568], [6.855, 2.518, 5.931], [9.676, 9.382, 6.474], [8.59, 4.231, 7.347], [10.389, 1.69, 5.894], [5.547, 8.14, 9.182], [3.717, 4.89, 7.4], [0.492, 8.458, 6.229], [4.262, 0.113, 10.714], [9.195, 5.076, 9.646], [5.83, 2.433, 9.285], [7.931, 7.917, 11.323], [2.848, 9.458, 23.732], [2.999, 4.444, 18.279], [9.946, 5.86, 20.047], [3.683, 2.26, 14.844], [1.099, 3.058, 23.302], [1.1, 8.307, 23.3], [9.564, 4.671, 18.426], [6.351, 7.018, 23.668], [2.55, 2.876, 19.414], [2.848, 5.643, 22.202], [4.599, 8.306, 23.3], [0.657, 8.59, 18.936], [8.238, 0.675, 17.972], [6.206, 1.968, 16.563], [3.116, 8.095, 18.733], [9.853, 0.393, 22.201], [9.738, 0.481, 20.083], [2.931, 5.777, 20.056], [9.847, 4.208, 23.726], [4.598, 9.773, 21.912], [1.056, 1.592, 19.609], [4.371, 1.505, 19.413], [4.601, 6.988, 19.417], [9.53, 9.663, 18.472], [6.237, 3.847, 17.033], [1.014, 7.22, 12.836], [9.85, 7.019, 23.668], [2.85, 1.768, 23.674], [1.1, 4.522, 21.91], [4.772, 0.602, 15.865], [2.226, 9.466, 17.548], [8.102, 9.777, 21.908], [1.101, 1.796, 21.72], [8.102, 7.048, 21.714], [8.099, 3.056, 23.295], [9.85, 9.46, 23.726], [8.094, 1.86, 19.53], [6.346, 4.206, 23.721], [4.596, 1.794, 21.714], [6.35, 1.767, 23.665], [7.76, 0.386, 15.823], [1.168, 6.834, 19.612], [4.599, 7.045, 21.717], [7.728, 4.173, 15.567], [4.598, 3.057, 23.295], [8.099, 4.525, 21.907], [8.105, 1.797, 21.712], [9.849, 5.642, 22.2], [1.102, 7.044, 21.717], [6.35, 0.39, 22.199], [0.876, 0.414, 17.971], [2.849, 4.209, 23.728], [4.893, 4.343, 15.573], [6.348, 5.642, 22.2], [2.849, 0.391, 22.206], [6.149, 9.827, 16.286], [1.087, 8.242, 16.356], [8.005, 6.098, 17.925], [6.58, 6.265, 19.98], [2.745, 0.435, 20.117], [1.102, 9.771, 21.908], [8.101, 8.309, 23.296], [-0.474, 2.965, 19.386], [2.849, 7.017, 23.672], [9.85, 1.767, 23.672], [4.597, 4.523, 21.906], [1.115, 5.39, 18.211], [6.35, 9.458, 23.725], [6.275, 0.993, 19.976], [4.77, 3.159, 18.377], [6.104, 7.867, 18.303], [7.702, 3.558, 18.528], [9.405, 7.937, 14.429], [3.867, 0.425, 17.742], [2.581, 3.857, 16.403], [4.612, 5.61, 18.03], [3.703, 5.318, 13.126], [8.352, 8.19, 19.225], [9.993, 4.082, 16.533], [8.982, 2.013, 15.515], [8.526, 10.088, 14.177], [9.836, 3.826, 14.077], [3.013, 9.903, 15.498], [9.104, 3.518, 15.42], [3.542, 3.722, 15.218], [3.516, 6.65, 12.878], [4.677, 4.669, 12.472], [9.385, 9.515, 16.468], [8.507, 8.799, 13.791], [2.217, 9.542, 14.42], [2.642, 7.948, 10.984], [7.321, 7.112, 18.857], [0.964, 2.241, 12.478], [4.512, 3.321, 12.199], [2.368, 7.657, 12.521], [2.937, 4.648, 14.091]]}, "run_times": ["melt and quench of 2 cells with the learned potential PET-MAD, 64 runs (168 atoms): 2,124 to 6,098 s each on 4 vCPUs (AMD EPYC, Intel Xeon).", "r²SCAN relaxation, 128 runs (168 atoms): 118 to 1,279 s each on 16 vCPUs (AMD EPYC, Intel Xeon).", "HSE06 single point, 4 runs (168 atoms): 417 to 1,063 s each on 16 vCPUs (AMD EPYC, Intel Xeon)."]}